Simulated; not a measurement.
{"formula": "Sc3Ag9Zn2", "space_group": "Immm", "property": "optical response and colour of a metal", "method": {"name": "r²SCAN", "program": "dft", "known_error": "In our tests on 21 metals, its reflectance near 633 nm missed the measured one by 4 percentage points in the median, but by 19 to 28 in copper, TiN and AuAl₂, and in an earlier test by 38 in VN."}, "notes": ["The spectrum is that of independent particles, without local fields or spin–orbit coupling. The free electrons' damping isn't calculated, but taken as 0.1 eV. The transitions between bands are smeared by 0.1 eV, and their lifetimes, which would smooth peaks and dips, are left out.", "A reflectance is a flat surface's at normal incidence, and the colour is that of its mirror reflection in daylight. They and ε are means over polarisations. The film is free-standing and has that mean ε, and the sunlight is AM1.5G. The sphere is far smaller than the wavelength, and a value for a range is a mean over photon energy.", "r²SCAN puts the filled d bands of Ag too high, so any transitions from them begin too low, in a true metal by some tenths of an eV.", "The lowest plasmon is taken as the first energy at which ε₁ rises through zero with an ε₂ under 2, or under 5 if that zero is sharp. The strongest peak of energy loss can lie far higher. Over 8 eV ε₁ often grazes zero, so the plasmon can be many eV wide, and another zero could have counted. Its energy hasn't been tested against measurement."], "caution": "The crystal's structure or ground state is in some doubt; see the notes after the results.", "values": {"unscreened_plasma_energy_of_free_electrons_eV": 4.27, "least_unscreened_plasma_energy_over_polarisations_eV": 3.83, "polarisation_of_plasmon_and_onset": "along a", "lowest_plasmon_eV": 9.99, "interband_onset_eV": null, "reflectance_percent": {"450 nm": 48, "550 nm": 55, "633 nm": 65, "650 nm": 66}, "permittivity_at_633_nm": {"ε1": -8.6, "ε2": 11}, "interband_ε2": {"0.5 eV": 105, "0.75 eV": 60, "1 eV": 37, "1.25 eV": 26, "1.5 eV": 16, "2 eV": 10, "3 eV": 10, "5 eV": 5.8}, "plasmonic_quality_−ε1/ε2_at_633_nm": 0.81, "colour_CIELAB": {"L*": 80, "a*": 4, "b*": 8, "C*": 9}, "sunlight_absorbed_by_an_opaque_piece_percent": 32, "daylight_through_a_10_nm_film_percent": 38, "width_of_hyperbolic_range_eV": 0.0, "absorption_of_a_small_sphere_in_water_um2_per_um3": {"400 to 700 nm": 24, "700 to 1350 nm": 4.3}, "mean_interband_ε2_from_800_to_2500_nm": 44}, "structure": {"cell": {"a": 3.79, "b": 11.329, "c": 12.042}, "sites": [["Sc", "2a", 0, 0, 0], ["Sc", "4i", 0, 0, 0.2896], ["Ag", "2d", 0.5, 0, 0.5], ["Ag", "8l", 0, 0.2994, 0.1555], ["Ag", "8l", 0, 0.3764, 0.3727], ["Zn", "4h", 0, 0.1721, 0.5]], "relaxed_in": "r²SCAN", "starting_structure": "a guess, made by putting other elements into a known structure and scaling its cell"}, "ground_state": {"method": "r²SCAN", "program": "dft", "energy_above_hull_meV_per_atom": 143, "magnetic_order": "none"}, "notes_on_the_results": {"notes": ["The free electrons' plasma energy is 4.27 eV (4.9 along a, 3.8 along b and 4.0 along c). The plasmon is given for light polarised along a, where the crystal conducts best. That polarisation's ε₁ first rises through zero at 4.10 eV, but with an ε₂ of 4.8 that is too damped to count as a plasmon. With such a loss a zero counts only if its width is under a fifth of its energy, and this one's width is 1.23 eV. The lowest zero that is sharp, or has little loss, is the plasmon at 9.99 eV.", "For light polarised along a, the ε₂ of the transitions between bands is already over 1 at 0.3 eV, the lowest energy that is looked at, so no onset is given. A clear window, in which it stays under 1 just above the plasmon, is looked for only where the plasmon lies under 5 eV.", "The absorption of a small sphere of it in water has no strong, clear peak between 0.5 and 5 eV, but rises to 91 μm² per μm³ by 5 eV. The sphere's plasmon needs ε₁ near −3.5 and a small ε₂.", "From 4.10 eV to 4.46 eV, ε₁ is negative for one polarisation and positive for another, and that is the widest of several such stretches. But to count as hyperbolic it has to be larger in size than ε₂ in both, and no such range is 0.05 eV wide. Within that stretch it comes nearest at 4.24 eV, where ε is 0.78 + 5.8i along a, 0.22 + 7.3i along b and −2.7 + 6.5i along c.", "The remaining notes are on the crystal's structure and ground state.", "The crystal's relaxation moved far from the starting structure."]}, "run_times": {"this_property": ["r²SCAN single point with independent-particle optics (14 atoms, 240 k-points, 60-point k-mesh for the optics, 209 bands, k·p interpolation between the k-points): 3.0 min on 4 vCPUs (Intel Xeon)."]}}